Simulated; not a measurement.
{"formula": "Cu2GeO3", "space_group": "Cc", "property": "refractive index and optical absorption", "method": {"name": "r²SCAN by independent particles, moved to HSE06's gap, without excitons, local fields, phonons or spin–orbit coupling", "program": "dft", "known_error": "In our tests on 54 crystals with direct gaps over 1.2 eV, it missed the refractive index measured below the gap by 3% on average, while Abbe numbers were about a quarter too high, and absorption near the edge was often only half the measured."}, "notes": ["The onsets share the error of HSE06's gap. In our tests on 80 compounds of Cu or Ag, HSE06 missed the measured gap by 0.35 eV on average, and was usually too narrow.", "The remaining notes are on the crystal's structure and ground state.", "r²SCAN binds monovalent Cu in oxides too weakly against divalent Cu and the metal, by about 0.1 eV for each Cu atom in our test against measurement. So it makes Cu₂O unstable against CuO and Cu, though the real one is stable.", "r²SCAN puts Cu's and Ag's filled d levels too high, so such a compound's gap is typically 0.8 to 1.5 eV too narrow, and can close."], "caution": "Some of these results are doubtful; see the notes after them.", "values": {"refractive_index_at_long_wavelengths": 2.19, "electronic_permittivity": 4.8, "refractive_index_at_589_nm": 2.33, "refractive_index_at_589_nm_by_polarisation": {"nearly perpendicular to the ab plane": 2.22, "along b": 2.36, "at 8° from a": 2.41}, "birefringence_at_long_wavelengths": 0.097, "birefringence_at_589_nm": 0.189, "abbe_number": null, "onset_of_direct_absorption_at_1_per_μm_eV": 1.71, "onset_above_band_gap_eV": 0.16, "onset_of_direct_absorption_at_10_per_μm_eV": 3.07, "direct_absorption_at_589_nm_per_μm": 4.9, "efficiency_of_an_ideal_solar_cell_0.5_μm_thick_by_direct_absorption_percent": 24.9}, "structure": {"cell": {"a": 5.486, "b": 10.647, "c": 5.364, "beta": 107.81}, "sites": [["Cu", "4a", 0, 0.1282, 0], ["Cu", "4a", 0.1721, 0.197, 0.6086], ["Ge", "4a", 0.556, 0.0827, 0.4561], ["O", "4a", 0.1832, 0.4618, 0.2957], ["O", "4a", 0.2072, 0.2769, 0.9268], ["O", "4a", 0.2228, 0.0807, 0.3657]], "relaxed_in": "r²SCAN", "starting_structure": "a calculated one from the Open Quantum Materials Database"}, "ground_state": {"method": "r²SCAN", "program": "dft", "energy_above_hull_meV_per_atom": 182, "magnetic_order": "none"}, "notes_on_the_results": {"notes": ["Every transition is moved up by 1.24 eV, which makes the least direct gap 1.71 eV, as in HSE06. The band gap in HSE06 is 1.55 eV, and without phonons nothing is absorbed between the two.", "The transition across r²SCAN's least direct gap, at Γ, is weak: its Kane energy 2|p|²/m is 0.10 eV, as a mean over polarisations. No transition at that point up to 3.0 eV higher has a mean Kane energy of 1 eV.", "Some polarisation reaches 1 per μm at 1.71 eV, and at 1.83 eV all of them do, a spread of 0.12 eV. The first polarisation lies at 44° from c and the last at 29° from a, 87° apart.", "Up to 9 eV, the mean ε₂, smoothed, has peaks of 3.7 at 5.3 eV and 3.3 at 6.6 eV.", "Light of 589 nm lies above the direct gap, so the index there is the real part of a complex one, which we haven't tested and which can change fast with the wavelength. The mean index doesn't rise from 656 nm to 486, where it is 2.41 and 2.32, so it has no Abbe number.", "Sunlight (AM1.5G) offers 27.2 mA/cm² above the band gap of 1.55 eV, of which a film 500 nm thick on a mirror, with no reflection at its front, absorbs 21.7 by direct transitions. With only the radiative loss of a perfect absorber with that gap, a film's efficiency would be 24.9%. That is as uncertain as the absorption near the edge.", "The shift exceeds the gap that it corrects, so the strength of the absorption near the edge is uncertain.", "The remaining notes are on the crystal's structure and ground state.", "The crystal's relaxation moved far from the starting structure.", "Another structure of this formula, one built by analogy in space group P2_12_12_1, lies 12 meV per atom below the crystal."]}, "run_times": {"this_property": ["HSE06 single point with band energies (12 atoms, 5×5×5 k-mesh, bands at 1 k-point): 58 s on 16 vCPUs (AMD EPYC).", "r²SCAN single point with independent-particle optics, 2 runs (12 atoms, 240 k-points): 52 s (1 k-point for the optics, 15 empty bands) and 12 min (34 empty bands) on 4 vCPUs (AMD EPYC).", "Together these used 65 vCPU-minutes."]}}